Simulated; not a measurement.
{"property": "capture of carriers at a defect's level", "host": "α-quartz SiO₂", "formula": "SiO2", "space_group": "P3_221", "defect": "C on a site of O next to Mg on a site of Si", "symbol": "C_O–Mg_Si", "level": "(+1/0)", "method": "Every value is calculated by DFT, and not measured, in our plane-wave PAW DFT code. Each is under its method's name: the screened hybrid HSE06; DD-r²SCAN, which is r²SCAN with a share of 1/ε∞ = 0.417 of unscreened exact exchange; the middle-range hybrid HISS; or plain r²SCAN, whose gap is too narrow. The cell has 144 sites, on r²SCAN's lattice, with one mean-value k-point and smooth cutoffs centred on 510 eV (HSE06 and HISS) and 540 eV (DD-r²SCAN and r²SCAN). Each charge's start came from a search of many sites, shapes and spins in r²SCAN and HSE06, on an earlier build. HSE06 relaxed those starts. To find two states that a downhill path joins, one charge's structure is then given the other charge and relaxed. Each method relaxed both states at those spins, and followed each along the line through the minima, with closed shells kept unpolarised. Lower electronic states were searched for at both minima's structures, and not at the other points. The points take a looser SCF tolerance than the default, which moved a test's energy by under 0.2 meV. Where the carrier leaves its orbital on the defect, the difference of the two curves is extended as a straight line. Levels have Kumagai and Oba's correction (Phys. Rev. B 89, 195205), and count from that method's own band edges. The ions beyond the cell are added, as a second vibration that a point charge displaces, to the relaxation energies, Huang–Rhys factors, light, barriers and cross-sections. Cross-sections follow Alkauskas, Yan and Van de Walle (Phys. Rev. B 90, 075202), on each method's anharmonic curves. All take HSE06's electron–phonon coupling with the bands within 26 meV of the edge, uncorrected for the cell's charge, and a point charge's Sommerfeld factor at HSE06's harmonic mean mass. That analysis is by our own code. There is no spin–orbit coupling, dispersion term, vibrational entropy or narrowing of the gap by vibrations.", "lab_check": {"result": "This kind missed most of the marks that were set before it was compared with measurements. Only its levels passed. The figures are HSE06's, mostly for Si, Ge and GaN, and no gate oxide or silicon nitride was checked.", "levels": "Passed in HSE06 and DD-r²SCAN, and missed in the other two. 55 of 57 were found, and missed by 0.13 eV on average (10% of the gap), and by up to 0.67. DD-r²SCAN's missed by 0.13, HISS's by 0.18 and r²SCAN's by 0.28. Differences within a host missed by 0.14 eV, which is 90% of their mean size, though those over 0.2 eV had the right sign in 93% of pairs. The only three in oxides (Ga₂O₃ and ZnO) were all about 0.4 eV too shallow (34 to 71% of their depth). HSE06's gaps of GaN and AlN are 8% too narrow, and the other hybrids' 5 to 16% too wide. Oxides' gaps may be further off.", "relaxation_energies": "Missed. 20 were too large by 0.17 eV on average (53% of the measured mean), as an offset and not a factor, and the other hybrids' were larger still. In GaN about 0.07 eV of that comes from how the measured ones are defined. Changes within a host were good to 28%, and those over 0.1 eV had the right sign in 96% of pairs. Ten phonon energies were 37% too low, largely as they leave out the ions beyond the cell.", "light": "Missed. All 16 energies were too low, by 0.45 eV on average (17%; DD-r²SCAN's missed by 12% and HISS's by 11%) and by up to 1.3 in ZnO, though changes over 0.2 eV within a host all had the right sign. Ten widths in GaN were within 11% on average, but their order was unreliable.", "cross_sections": "Missed badly. 30 of 44 got a value. The 16 that release under three times their relaxation energy were off by a median factor of 10, and by up to 10⁵. The other 14 were off by a median factor of about 6,000, and by up to 10¹⁰ or more, nearly all too low, as were all 7 at attractive centres.", "barriers": "Missed. The cross-sections' own had a value for only 11, which missed by 0.02 eV on average, or as much as their size. Of the 16 classical barriers on the curves, 8 were under 0.1 eV, and the rest were 0.12 to 2.3 eV. So a high barrier or a small cross-section here doesn't show that the real capture is slow."}, "known_error": "A random sample, of 69 levels of 25 defects, was repeated in HSE06 in a cell about twice as large, at one k-point. In gaps over 2 eV the levels moved by 0.3% of the gap on average, the relaxation energies by 1.5% of their mean and the barriers by 5% of theirs. In narrower gaps those were 1.3%, 7% and 27%, the last mostly in a few cases. Cross-sections typically moved under twofold, but at worst by over 10⁵ (in Ge). By the later, fuller set of those repeats, about one in nine distances between the minima, and one in seven Huang–Rhys factors, moved by 10% or more. Searching 26 crossings in all coordinates changed their barriers by about 20% of their mean, and lowered 5 by over 0.1 eV. In a small cell, VASP's HSE06 repeated 172 sums of the two relaxation energies to 0.3% of their mean in the wider gaps, and to 0.5% in the narrower. In one more it ended in another electronic state, and was 55% higher. A barrier that rests on an extended curve is rough. Searching 61 defects again, with three times the random moves, found a lower state at 7 of their 183 stable charges (4%).", "definitions": "Q is the mass-weighted distance along the straight line from the higher charge's minimum (x = 0) to the lower's (x = 1). A charge's relaxation energy is its energy at the other's structure above its own minimum. Its phonon energy is from the cell's curvature along Q about that minimum, and its Huang–Rhys factor counts the phonons in its relaxation. A barrier on the curves is the least classical energy at which the two states meet, with the carrier at its band's edge. Tunnelling or a crossing off the line can make a real activation energy far lower, and a repulsive centre's field adds to it. Marcus's is (released − λ)²/4λ, for the mean relaxation energy λ, where the two are within twofold. A capture is inverted if it releases more than the final charge's relaxation energy. Light's energies are vertical ones, between the level and that band's edge. They're given where they lie in the gap and both charges keep the carrier on the defect, and don't show that it glows. A width is at half height, for a Gaussian. It takes one vibration along the line for all those in the cell, and so is narrower than they would give wherever soft and stiff ones both take part. A cross-section is for direct capture by many phonons alone, into one final structure, and is the coefficient over √(3kT/m), with the density-of-states mass. It leaves out capture through excited or hydrogen-like states, other vibrations, Auger capture and light, so a real one can be far larger. The carrier is taken to be in its band, though many oxides trap holes by themselves. A host's atom between the sites, with an empty site beside it, has sometimes just swung aside by about 1 Å, with its bonds whole. A small v is a vacancy.", "notes_with_values_in_HSE06_unless_they_name_another_method": ["Some of these results are doubtful; see the notes after them."], "band_gap_eV": {"HSE06": 7.82, "DD-r²SCAN": 10.58, "HISS": 8.97, "r²SCAN": 6.61}, "level_above_valence_band_eV": {"HSE06": 4.51, "DD-r²SCAN": 5.97, "HISS": 5.17, "r²SCAN": 3.45}, "distance_between_the_minima_u½Å": {"HSE06": 8.38, "DD-r²SCAN": 8.35, "HISS": 8.38, "r²SCAN": 8.28}, "longest_move_of_an_atom_Å": {"HSE06": 1.11, "DD-r²SCAN": 1.1, "HISS": 1.1, "r²SCAN": 1.11}, "part_of_each_relaxation_energy_from_ions_beyond_the_cell_eV": 0.33, "states": [{"charge": 1, "net_spin_μB": 1, "structure_in_HSE06": "One O lies between the sites, with 2 Si at 1.63 to 1.65 Å. One C lies between the sites, with 2 O at 1.38 to 1.40 Å, 1 Si at 1.92 Å and 1 Mg at 2.58 Å. One Mg lies between the sites, with 5 O at 1.87 to 2.33 Å and 1 C at 2.58 Å. A 2-fold site of O is empty, 4.17 Å from the O, 1.05 Å from the C and 3.31 Å from the Mg. A 4-fold site of Si is empty, 3.17 Å from the O, 1.09 Å from the C and 1.71 Å from the Mg. A 2-fold site of O is empty, 1.05 Å from the O, 4.72 Å from the C and 3.69 Å from the Mg.", "relaxation_energy_eV": {"HSE06": 3.04, "DD-r²SCAN": 3.22, "HISS": 3.28, "r²SCAN": 2.7}, "phonon_energy_meV": {"HSE06": 78, "DD-r²SCAN": 80, "HISS": 80, "r²SCAN": 75}, "Huang_Rhys_factor": {"HSE06": 37.0, "DD-r²SCAN": 39.0, "HISS": 40.0, "r²SCAN": 34.0}}, {"charge": 0, "net_spin_μB": 2, "structure_in_HSE06": "One C lies 0.50 Å from a 2-fold site of O, with 1 O at 1.35 Å and 1 Si at 1.85 Å. One Mg lies between the sites, with 4 O at 1.84 to 2.21 Å. A 4-fold site of Si is empty, 1.54 Å from the C and 1.36 Å from the Mg. Those two atoms are 2.84 Å apart.", "relaxation_is_a_rough_one_from_an_extended_curve_in": "HSE06, DD-r²SCAN, HISS and r²SCAN", "relaxation_energy_eV": {"HSE06": 4.54, "DD-r²SCAN": 4.95, "HISS": 5.0, "r²SCAN": 4.35}, "phonon_energy_meV": {"HSE06": 23, "DD-r²SCAN": 23, "HISS": 23, "r²SCAN": 22}, "Huang_Rhys_factor": {"HSE06": 190.0, "DD-r²SCAN": 200.0, "HISS": 210.0, "r²SCAN": 180.0}}], "electron_capture": {"reaction": "C_O–Mg_Si(+1) + e⁻ → C_O–Mg_Si(0)", "centre": "attractive", "energy_released_eV": {"HSE06": 3.32, "DD-r²SCAN": 4.61, "HISS": 3.8, "r²SCAN": 3.16}, "barrier_rests_on_an_extended_curve_in": "HSE06, DD-r²SCAN, HISS and r²SCAN", "barrier_on_the_curves_eV": {"HSE06": "0.1 to 0.2, by where the extension begins", "DD-r²SCAN": 0.02, "HISS": "0.1 to 0.2, by where the extension begins"}, "Marcus's_barrier_eV": {"HSE06": 0.01, "DD-r²SCAN": 0.02, "HISS": 0.01, "r²SCAN": 0.01}, "absorbed_light_that_frees_the_carrier_eV": {"HSE06": 6.36, "DD-r²SCAN": 7.83, "HISS": 7.09, "r²SCAN": 5.86}, "no_cross_section": "No usable electron–phonon coupling was obtained."}, "hole_capture": {"reaction": "C_O–Mg_Si(0) + h⁺ → C_O–Mg_Si(+1)", "centre": "neutral", "energy_released_eV": {"HSE06": 4.51, "DD-r²SCAN": 5.97, "HISS": 5.17, "r²SCAN": 3.45}, "barrier_on_the_curves_eV": {"HSE06": "not found, as the level stops moving", "DD-r²SCAN": "not found, as the level stops moving", "HISS": "not found, as the level stops moving"}, "Marcus's_barrier_eV": {"HSE06": 0.03, "DD-r²SCAN": 0.22, "HISS": 0.06, "r²SCAN": 0.0}, "emitted_light_eV": {"HSE06": 1.46, "DD-r²SCAN": 2.75, "HISS": 1.89, "r²SCAN": 0.74}, "no_cross_section": "No usable electron–phonon coupling was obtained."}, "agreement_between_methods": {"the_level_lies": {"in the gap's upper half": "HSE06, DD-r²SCAN, HISS and r²SCAN"}, "the_electron's_capture_is": {"not inverted": "HSE06, DD-r²SCAN, HISS and r²SCAN"}, "the_hole's_capture_is": {"inverted": "HSE06, DD-r²SCAN, HISS and r²SCAN"}, "range_of_λ_among_the_hybrids_as_percent_of_its_mean": 9}, "atoms_in_HSE06": {"orbital_that_takes_the_carrier": "By Löwdin's projections at x = 0.5 and one k-point, which can make like atoms differ, it has 62% on C1 (mostly p), 16% on O3 (mostly p) and 8% on O2 (mostly p), and 0% on the half of the atoms that is furthest from the defect.", "bonds_and_near_distances_that_change_most_Å_from_+1_to_0": ["O3–C1 1.399 → 3.076", "O7–Mg1 2.330 → 2.796", "C1–Mg1 2.581 → 2.843", "O3–Mg1 2.078 → 1.837", "O6–Mg1 2.081 → 2.210", "Si4–O3 1.679 → 1.564"], "columns": "atom | place at x = 0, in Å from the defect's middle | move to x = 1, in Å | moments at x = 0 and 1, in μB | Bader charges likewise", "nearest_atoms": ["C1 | 0.54 -1.75 0.29 | 0.71 0.61 0.60 | 0.61 1.33 | 0.48 -0.13", "Mg1 | -0.68 -0.27 -1.44 | 0.27 -0.24 0.10 | 0.01 0.02 | 1.77 1.76", "O1 | -0.89 1.82 0.15 | 0.03 0.15 0.10 | 0.00 0.00 | -1.68 -1.68", "O2 | -0.03 -0.53 0.61 | 0.16 0.13 0.12 | 0.11 0.24 | -1.48 -1.46", "O3 | -0.21 -2.19 -0.80 | -0.53 -0.11 -0.33 | 0.10 0.01 | -1.46 -1.65", "Si1 | -1.73 3.12 -0.44 | -0.04 0.02 -0.02 | 0.00 0.00 | 3.35 3.35", "Si2 | 1.73 -2.91 1.25 | 0.16 0.10 0.09 | 0.07 0.19 | 3.26 3.26", "Si3 | -0.36 0.90 1.39 | 0.04 0.15 0.07 | 0.01 0.04 | 3.35 3.34", "O4 | 1.10 -0.15 -1.98 | 0.22 -0.05 0.08 | 0.01 0.02 | -1.65 -1.65", "O5 | -2.40 4.06 0.66 | -0.05 0.11 -0.11 | 0.00 0.00 | -1.68 -1.68", "O6 | -1.38 1.03 -2.91 | 0.04 -0.15 0.13 | 0.00 0.00 | -1.70 -1.70", "O7 | -3.01 -0.14 -1.41 | -0.18 -0.10 -0.07 | 0.00 0.00 | -1.69 -1.69", "O8 | -1.46 -2.53 -3.06 | 0.04 -0.36 -0.53 | 0.00 0.00 | -1.68 -1.68", "Si4 | -0.34 -3.25 -2.10 | -0.20 -0.10 -0.19 | 0.01 0.00 | 3.34 3.33"]}, "curves_in_HSE06": {"columns": "x | Q in u½Å | the cell's energy in eV above its own minimum, of C_O–Mg_Si(+1) | of C_O–Mg_Si(0). Brackets mark a point that the curve leaves out, as one charge's electrons are changing their state there or before it, and a dash one that wasn't obtained.", "points": ["-0.19 | -1.60 | 2.664 | (5.654)", "-0.15 | -1.28 | 1.449 | (4.446)", "-0.11 | -0.91 | 0.621 | (3.623)", "-0.08 | -0.69 | 0.329 | (3.332)", "0.00 | 0.00 | 0.000 | (3.001)", "0.10 | 0.84 | 0.247 | (3.083)", "0.20 | 1.68 | 0.704 | 2.447", "0.30 | 2.51 | 1.155 | 1.763", "0.40 | 3.35 | 1.534 | 1.246", "0.50 | 4.19 | 1.841 | 0.859", "0.60 | 5.03 | 2.097 | 0.560", "0.70 | 5.87 | 2.322 | 0.328", "0.80 | 6.71 | (2.468) | 0.154", "0.90 | 7.54 | (2.569) | 0.041", "1.00 | 8.38 | (2.709) | 0.000", "1.19 | 9.96 | (3.169) | 0.169", "1.35 | 11.31 | (3.820) | 0.621", "1.51 | 12.68 | (4.747) | 1.407", "1.69 | 14.14 | (5.998) | 2.594"]}, "host_crystal": {"primitive_cell_Å": ["4.9192 0.0000 0.0000", "-2.4596 4.2602 0.0000", "0.0000 0.0000 5.4160"], "supercell_matrix": [[-2, 1, 0], [-2, -3, 0], [2, 1, 2]], "nearest_image_Å": 13, "means_over_directions_in_r²SCAN": {"optical_permittivity": 2.4, "static_permittivity": 4.5, "mean_longitudinal_optical_phonon_meV": 124}, "masses_of_one_band_and_valley_in_HSE06": {"electron": {"density_of_states": 0.49, "harmonic_mean": 0.49}, "hole": {"density_of_states": 4.2, "harmonic_mean": 3.0}}}, "notes_on_the_results": {"notes_with_values_in_HSE06_unless_they_name_another_method": ["In C_O–Mg_Si(+1), C has left its site.", "In C_O–Mg_Si(+1), Mg has left its site.", "In C_O–Mg_Si(+1) the parts have moved apart.", "In C_O–Mg_Si(0), Mg has left its site.", "In the search for starts C_O–Mg_Si(0) had another spin within 0.1 eV, so its spin is undecided.", "When the search's C_O–Mg_Si(+1), which is 0.06 eV above the lowest, was given an electron, it relaxed to a state 1.71 eV above the lowest C_O–Mg_Si(0).", "In HSE06, DD-r²SCAN and HISS the level stops moving along the line before it reaches the valence band. An excited state, which an extended curve may follow, or other motions could still take it there, so this doesn't show that holes are captured slowly.", "In HSE06, DD-r²SCAN and HISS the carrier changes its orbital on the defect between the minima. The curves keep to one orbital, so barriers beyond that change are less sure.", "In HSE06, DD-r²SCAN, HISS and r²SCAN an atom moves by over 0.6 Å, so one straight vibration describes the change only roughly.", "A level that involves a strongly relaxed state can depend on the cell. "]}, "run_times": ["HSE06 relaxation and search for lower electronic states in our DFT code, 4 runs (144 atoms): 19 to 44 s each on one H100.", "HSE06 in our DFT code: both charges' relaxations, the points of both curves, and the searches for lower electronic states (144 atoms): 208 s on one H100.", "HSE06 relaxation of the perfect supercell, and band edges in the primitive cell, in our DFT code (144 atoms): 15 s on one H200.", "HSE06 electron–phonon couplings with the band edges in our DFT code (144 atoms): 76 s on one H100.", "DD-r²SCAN in our DFT code: both charges' relaxations, the points of both curves, and the searches for lower electronic states (144 atoms): 312 s on one H100.", "DD-r²SCAN relaxation of the perfect supercell, and band edges in the primitive cell, in our DFT code (144 atoms): 14 s on one H200.", "HISS in our DFT code: both charges' relaxations, the points of both curves, and the searches for lower electronic states (144 atoms): 314 s on one H100.", "HISS relaxation of the perfect supercell, and band edges in the primitive cell, in our DFT code (144 atoms): 24 s on one H200.", "r²SCAN in our DFT code: both charges' relaxations, the points of both curves, and the searches for lower electronic states (144 atoms): 1,126 s on 32 vCPUs (AMD EPYC 9755).", "r²SCAN relaxation of the perfect supercell, and band edges in the primitive cell, in our DFT code (144 atoms): 10 s on 32 vCPUs (AMD EPYC)."]}